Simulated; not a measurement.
{"series": "added O (1/2 for each (1×1) cell), on bare (100) faces of the class: group IV", "what_changes": "the material, and with it the slab's cell and thickness", "about": "These values are gathered from the members' own records, and the series may have further members that aren't given here. A pair of members is compared in the methods that have both. The methods disagree on it if two put it in opposite orders, each by more than any stated margin, and it's otherwise too close to tell if one is within that margin. Signs are counted likewise. A percentage is null where the mean size is within the margin. Agreement between methods doesn't show that they're right.", "quantities": [{"quantity": "the mean energy of 1/2 O₂(g) → O(surface), in eV", "methods_and_checks": ["r²SCAN+rVV10, on the lowest structures that a search on learned potentials and DFT's relaxations found. A mean or a change counts from the starting surface. RPBE, rev-vdW-DF2 and HSE06 are single points on the r²SCAN+rVV10 structures and lattice, and of those only rev-vdW-DF2 has dispersion. The cell keeps the untreated lattice, so a modified layer can be strained. Energies have no zero-point, thermal or spin–orbit terms, and none is a barrier. Against measurements, r²SCAN+rVV10 overbound atoms on metals by a mean 12% of their bonds (28% for halogens), where RPBE erred by 5%, and its shifts of levels were off by 38%. Both missed our marks. No binding energy was checked on a semiconductor."], "members": [{"member": "bare Ge(100), with buckled dimers (p(2×2)), at 3.1 per nm²", "note": "Back bonds broken in the cell: 5. Added atoms that lie beneath a neighbour: 2. Atoms other than H, N, O, S and halogens that lie over 1.2 Å from the starting places that they best match: 1 Ge (up to 1.8 Å; 1 lifted by over 1.5 Å, and at most 1.7).", "r²SCAN+rVV10": -2.64, "RPBE": -2.24, "rev-vdW-DF2": -2.62, "HSE06": -2.44}, {"member": "bare Si₀.₅Ge₀.₅(100), with buckled dimers (p(2×2)), at 3.3 per nm²", "note": "Back bonds broken in the cell: 4. Added atoms that lie beneath a neighbour: 2.", "r²SCAN+rVV10": -4.0, "RPBE": -3.29, "rev-vdW-DF2": -3.78, "HSE06": -3.81}, {"member": "bare diamond(100), with symmetric dimers (2×1), at 7.9 per nm²", "note": "Back bonds broken in the cell: 6. Added atoms that lie beneath a neighbour: 0. Atoms other than H, N, O, S and halogens that lie over 1.2 Å from the starting places that they best match: 2 C (up to 4.0 Å; 2 lifted by over 1.5 Å, and at most 1.6). New bonds among the surface's own atoms: 2 C–C.", "r²SCAN+rVV10": -2.89, "RPBE": -2.53, "rev-vdW-DF2": -2.83, "HSE06": -2.81}], "agreement": {"margin": 0.03, "all methods": {"on_each_member's_sign": {"agree": 3, "disagree": 0}, "on_each_pair's_order": {"agree": 3, "disagree": 0}}, "RPBE against r²SCAN+rVV10": {"on_each_member's_sign": {"agree": 3, "disagree": 0}, "on_each_pair's_order": {"agree": 3, "disagree": 0}, "mean_difference": 0.49, "mean_absolute_difference_as_percent_of_the_mean_size": 15.4, "mean_absolute_difference_in_changes_between_members_as_percent_of_their_mean_size": 25.7}, "rev-vdW-DF2 against r²SCAN+rVV10": {"on_each_member's_sign": {"agree": 3, "disagree": 0}, "on_each_pair's_order": {"agree": 3, "disagree": 0}, "mean_difference": 0.1, "mean_absolute_difference_as_percent_of_the_mean_size": 3.1, "mean_absolute_difference_in_changes_between_members_as_percent_of_their_mean_size": 14.7}, "HSE06 against r²SCAN+rVV10": {"on_each_member's_sign": {"agree": 3, "disagree": 0}, "on_each_pair's_order": {"agree": 3, "disagree": 0}, "mean_difference": 0.157, "mean_absolute_difference_as_percent_of_the_mean_size": 4.9, "mean_absolute_difference_in_changes_between_members_as_percent_of_their_mean_size": 8.8}}}, {"quantity": "the rise of the vacuum level over the slab's inside, in eV", "methods_and_checks": ["r²SCAN+rVV10, on the lowest structures that a search on learned potentials and DFT's relaxations found. A mean or a change counts from the starting surface. RPBE, rev-vdW-DF2 and HSE06 are single points on the r²SCAN+rVV10 structures and lattice, and of those only rev-vdW-DF2 has dispersion. The cell keeps the untreated lattice, so a modified layer can be strained. Energies have no zero-point, thermal or spin–orbit terms, and none is a barrier. Against measurements, r²SCAN+rVV10 overbound atoms on metals by a mean 12% of their bonds (28% for halogens), where RPBE erred by 5%, and its shifts of levels were off by 38%. Both missed our marks. No binding energy was checked on a semiconductor. A rebuilt layer's shift of levels depends on the structure that its search ended in, which all the methods share. In 76 such layers a second search moved it by a mean 22% (0.24 eV) in r²SCAN+rVV10, and by up to 2 eV, with a change of sign. It moved 78 plain overlayers' shifts by a mean 4%, and seven of those by 0.05 to 0.5 eV."], "members": [{"member": "bare Ge(100), with buckled dimers (p(2×2)), at 3.1 per nm²", "r²SCAN+rVV10": 0.09, "RPBE": 0.07, "rev-vdW-DF2": 0.06, "HSE06": 0.11}, {"member": "bare Si₀.₅Ge₀.₅(100), with buckled dimers (p(2×2)), at 3.3 per nm²", "r²SCAN+rVV10": 0.22, "RPBE": 0.2, "rev-vdW-DF2": 0.21, "HSE06": 0.24}, {"member": "bare diamond(100), with symmetric dimers (2×1), at 7.9 per nm²", "r²SCAN+rVV10": 1.9, "RPBE": 1.74, "rev-vdW-DF2": 1.73, "HSE06": 1.95}], "agreement": {"margin": 0.03, "all methods": {"on_each_member's_sign": {"agree": 3, "disagree": 0}, "on_each_pair's_order": {"agree": 3, "disagree": 0}}, "RPBE against r²SCAN+rVV10": {"on_each_member's_sign": {"agree": 3, "disagree": 0}, "on_each_pair's_order": {"agree": 3, "disagree": 0}, "mean_difference": -0.0667, "mean_absolute_difference_as_percent_of_the_mean_size": 9.0, "mean_absolute_difference_in_changes_between_members_as_percent_of_their_mean_size": 7.7}, "rev-vdW-DF2 against r²SCAN+rVV10": {"on_each_member's_sign": {"agree": 3, "disagree": 0}, "on_each_pair's_order": {"agree": 3, "disagree": 0}, "mean_difference": -0.07, "mean_absolute_difference_as_percent_of_the_mean_size": 9.5, "mean_absolute_difference_in_changes_between_members_as_percent_of_their_mean_size": 8.8}, "HSE06 against r²SCAN+rVV10": {"on_each_member's_sign": {"agree": 3, "disagree": 0}, "on_each_pair's_order": {"agree": 3, "disagree": 0}, "mean_difference": 0.03, "mean_absolute_difference_as_percent_of_the_mean_size": 4.1, "mean_absolute_difference_in_changes_between_members_as_percent_of_their_mean_size": 1.7}}}]}